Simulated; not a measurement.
{"material": "amorphous SiO₂/largely crystalline HfO₂ with an oxide layer of 75% Li and 25% Sc", "family": "dipole layers between amorphous silica and largely crystalline hafnia", "design": {"dopant": "Li", "codopant": "Sc", "share": 25}, "added_cations_1e14_per_cm2": {"Li": 5.44, "Sc": 1.81}, "method": "Learned potentials made this structure. NEP89 quenched the two films, and PET-MAD relaxed them, and then, with every mass set to 25 u, melted the middle of the stack at 5000 K, held it at 3200 K for 4.5 ps, cooled it to 1400 K in 9 ps and then to 100 K, and relaxed it. r²SCAN at 500 eV (PAW, Γ point, dipole correction) then relaxed it for up to 12 steps, towards 0.12 eV/Å. Atoms tagged 0 stayed where the potentials put them, and those tagged 2 moved as one body. The undoped stacks' and crystalline oxides' values were calculated beforehand in the DFT code, with the same PAW files. A threshold shift is the vacuum step of a blank, which is the same stack with a layer of HfO₂, less this stack's.", "check_against_measurements": "This method missed its check: for six elements, differences between mean shifts were 0.32 V off, where 0.25 was allowed and predicting no change gives 0.44. That supports a large change's direction, and not its size. The other quantities are unchecked. No measured shift was compared for Li. Measured with Sc alone, in other stacks: −0.05 V for a whole film of its oxide, with fixed charge taken out (Adachi et al., ECS Transactions 11(4), 157, 2007).", "limits": "There is no silicon channel, gate metal or fixed charge, and the layer was put at the interface by hand. The potentials have no explicit long-range electrostatics. PET-MAD's energies favour large dipoles more than r²SCAN's do, so it probably exaggerates differences between layers. The slab's free faces can set its gap. The melt's height is fixed by an assumed volume for each oxide, which the added thickness mostly repeats.", "note": "This is one small glass. Its step scatters from glass to glass by 0.6 to 1.2 V, depending on the layer, so only the mean of many is a prediction. A state's shares are as the DFT code divides it among the atoms, and another division would give other shares.", "zero_of_the_shifts": "The blank only adds HfO₂ to HfO₂, which should shift nothing, yet its vacuum step lies 0.26 ± 0.05 V from that of the stack with no layer, for an unknown cause. So the zero of these shifts is unsure by about that much, and those from the blank were mostly more negative than the measured ones.", "threshold_shift_of_all_cells_V": {"mean": -0.676, "standard_error": 0.066, "cells": 127, "mean_from_the_stack_with_no_layer": -0.414}, "r2SCAN": {"vacuum_step_hafnia_less_silica_eV": -0.695, "slab_gap_eV": 4.179, "highest_filled_state_shares": {"Si": 0.0, "O": 0.94, "Hf": 0.03, "Li": 0.02, "Sc": 0.01}, "lowest_empty_state_shares": {"Si": 0.0, "O": 0.4, "Hf": 0.6, "Li": 0.0, "Sc": 0.0}, "threshold_shift_V": -0.71, "largest_force_left_eV_per_angstrom": 0.072, "dopants": {"Li": {"effective_coordination_number": 3.66, "oxygen_bond_angstrom": 1.968, "share_of_its_oxygens_on_Si": 0.38, "share_of_its_oxygens_on_Hf": 0.81}, "Sc": {"effective_coordination_number": 4.43, "oxygen_bond_angstrom": 2.037, "share_of_its_oxygens_on_Si": 0.67, "share_of_its_oxygens_on_Hf": 0.56}}, "Si_O_Si_bridges": 41, "oxygens_on_one_Si": 14, "O_O_bonds": 0}, "structure_from_the_learned_potentials": {"cell_angstrom": [10.5, 10.5, 28.0], "elements": "Si O Si O O Si Si O Si O O O O Si O Si O O O O Si O Si O O Si Si Si O O O O Si O O Si O O O Si O O O Si O Si O O O O O O O Si Si O O O O O O O Si Si Si O Si O O Si O O O Hf O O O Hf Hf O Hf O O O O O O O O O O Hf O O O Hf O O O Hf O O O O O Hf O O O Hf O Hf O Hf Hf O Hf O O O O O Hf Hf O Hf Hf O O O Hf O Hf Hf O O Hf O O O Hf O Hf Hf Li O O O Li O Li Li Sc Li O Sc Li O", "tags": "00001100011011111111101000011110101011010100110101001100111000000000110012211121221212212221111111212211222122122122121112221111221221122122211111111111111111", "positions_angstrom": [[4.75, 7.036, 8.826], [2.42, 5.132, 6.08], [0.911, 1.338, 6.345], [9.968, 1.146, 5.576], [7.877, 9.557, 11.495], [7.307, 5.627, 9.472], [4.015, 5.354, 6.458], [6.361, 6.863, 9.036], [9.177, 10.267, 6.009], [10.249, 7.465, 10.03], [5.519, 0.26, 12.454], [8.077, 5.046, 8.179], [2.772, 4.465, 13.066], [4.273, 0.482, 11.476], [6.38, 4.53, 10.219], [2.108, 6.615, 15.78], [2.916, 4.666, 10.515], [5.276, 6.426, 17.183], [4.609, 0.884, 9.843], [1.92, 8.8, 9.86], [1.691, 4.915, 9.449], [4.184, 5.686, 8.067], [2.989, 8.248, 10.955], [8.884, 2.545, 8.291], [4.571, 6.675, 5.67], [6.017, 2.934, 6.433], [1.333, 4.062, 6.674], [9.067, 0.976, 13.71], [2.529, 6.978, 11.906], [7.249, 4.507, 12.881], [3.415, 9.583, 11.708], [9.097, 10.41, 7.649], [9.913, 6.114, 10.893], [2.568, 8.235, 5.689], [5.245, 3.084, 11.925], [8.727, 3.839, 7.318], [9.72, 7.619, 14.497], [7.123, 1.133, 9.877], [7.56, 3.459, 6.228], [10.128, 6.141, 14.078], [10.188, 4.301, 6.68], [0.046, 0.355, 13.856], [1.618, 2.688, 5.839], [0.97, 7.788, 9.042], [1.836, 6.417, 8.904], [8.232, 0.508, 10.919], [4.386, 8.223, 7.766], [8.741, 2.164, 14.816], [6.209, 0.022, 7.685], [9.639, 0.659, 10.057], [0.701, 8.116, 7.507], [10.209, 9.089, 5.489], [0.25, 4.864, 10.201], [3.264, 5.507, 11.932], [6.171, 10.5, 6.055], [0.667, 1.459, 7.945], [8.337, 6.003, 10.647], [4.891, 5.639, 12.112], [4.242, 7.539, 10.236], [5.818, 1.536, 5.594], [7.659, 10.104, 5.479], [1.819, 3.884, 8.195], [4.148, 8.184, 6.143], [5.887, 1.155, 8.795], [1.2, 8.951, 6.203], [4.926, 4.071, 6.04], [9.696, 1.158, 8.535], [5.078, 9.391, 5.554], [10.288, 6.106, 12.445], [6.061, 4.474, 11.814], [1.77, 10.483, 6.215], [5.759, 2.565, 8.004], [6.816, 7.951, 18.831], [4.217, 2.566, 22.097], [0.216, 9.57, 20.508], [5.322, 4.188, 14.6], [1.048, 5.76, 14.892], [5.501, 9.576, 18.3], [6.883, 7.816, 20.994], [3.899, 8.239, 18.562], [4.219, 6.065, 22.096], [3.074, 0.817, 22.518], [3.126, 1.524, 14.445], [5.516, 7.815, 22.466], [1.443, 7.641, 18.937], [0.219, 6.068, 20.508], [5.467, 9.569, 20.51], [9.886, 4.294, 17.593], [0.264, 4.316, 22.463], [7.993, 2.566, 20.705], [7.995, 6.067, 20.703], [4.009, 3.003, 13.495], [7.253, 5.569, 15.963], [7.02, 4.367, 18.801], [3.49, 6.781, 15.009], [2.12, 9.377, 18.023], [2.362, 5.755, 17.188], [1.516, 0.77, 18.826], [8.323, 4.316, 22.516], [0.358, 5.912, 18.369], [5.464, 2.568, 20.51], [3.075, 7.817, 22.518], [3.221, 1.654, 11.899], [9.328, 4.815, 14.557], [0.214, 2.565, 20.505], [9.468, 2.565, 22.093], [3.072, 4.317, 22.521], [8.036, 10.369, 14.391], [5.514, 4.315, 22.466], [9.471, 9.565, 22.096], [6.457, 9.914, 16.637], [9.468, 6.065, 22.093], [0.267, 0.817, 22.465], [7.293, 6.167, 17.901], [1.632, 4.317, 20.992], [2.745, 9.567, 20.706], [2.781, 1.332, 16.338], [5.467, 6.066, 20.509], [4.186, 2.563, 16.985], [9.153, 6.876, 18.036], [1.464, 4.257, 18.995], [8.325, 0.818, 22.521], [4.219, 9.567, 22.095], [6.882, 0.816, 20.995], [6.131, 7.682, 14.03], [3.862, 6.198, 18.626], [5.403, 6.261, 15.089], [6.388, 0.91, 18.821], [2.742, 2.567, 20.707], [2.746, 6.065, 20.706], [5.623, 2.812, 18.263], [5.515, 0.818, 22.467], [1.631, 0.816, 20.991], [7.548, 3.909, 14.804], [4.317, 4.326, 18.778], [7.994, 9.567, 20.712], [1.634, 7.816, 20.992], [3.795, 10.45, 17.537], [8.325, 7.814, 22.52], [0.266, 7.818, 22.464], [6.881, 4.316, 20.992], [1.474, 10.316, 16.341], [7.941, 0.708, 16.482], [0.327, 2.487, 18.352], [1.807, 0.824, 13.109], [1.395, 7.94, 16.355], [8.56, 1.456, 12.242], [6.948, 2.709, 16.592], [0.175, 3.984, 15.73], [9.127, 1.676, 17.886], [2.843, 3.845, 17.601], [3.88, 2.834, 10.452], [6.769, 9.346, 13.146], [8.321, 3.35, 17.784], [9.256, 9.738, 16.82], [10.441, 9.264, 15.372], [8.896, 8.755, 18.389], [1.418, 2.738, 16.67]]}, "structure_after_r2SCAN": {"cell_angstrom": [10.5, 10.5, 28.0], "elements": "Si O Si O O Si Si O Si O O O O Si O Si O O O O Si O Si O O Si Si Si O O O O Si O O Si O O O Si O O O Si O Si O O O O O O O Si Si O O O O O O O Si Si Si O Si O O Si O O O Hf O O O Hf Hf O Hf O O O O O O O O O O Hf O O O Hf O O O Hf O O O O O Hf O O O Hf O Hf O Hf Hf O Hf O O O O O Hf Hf O Hf Hf O O O Hf O Hf Hf O O Hf O O O Hf O Hf Hf Li O O O Li O Li Li Sc Li O Sc Li O", "tags": "00001100011011111111101000011110101011010100110101001100111000000000110012211121221212212221111111212211222122122122121112221111221221122122211111111111111111", "positions_angstrom": [[4.75, 7.036, 8.826], [2.42, 5.132, 6.08], [0.911, 1.338, 6.345], [9.968, 1.146, 5.576], [7.776, 9.664, 11.493], [7.272, 5.607, 9.458], [4.015, 5.354, 6.458], [6.361, 6.863, 9.036], [9.177, 10.267, 6.009], [10.195, 7.474, 9.954], [5.38, 0.478, 12.505], [8.077, 5.046, 8.179], [2.627, 4.48, 13.046], [4.184, 0.532, 11.434], [6.272, 4.547, 10.15], [1.828, 6.876, 15.655], [2.836, 4.663, 10.506], [4.939, 6.583, 16.865], [4.596, 0.86, 9.807], [1.904, 8.812, 9.857], [1.637, 4.924, 9.434], [4.184, 5.686, 8.067], [2.977, 8.249, 10.942], [8.884, 2.545, 8.291], [4.571, 6.675, 5.67], [6.017, 2.934, 6.433], [1.333, 4.062, 6.674], [8.852, 1.169, 13.644], [2.44, 6.994, 11.858], [7.1, 4.468, 12.746], [3.474, 9.56, 11.683], [9.097, 10.41, 7.649], [9.854, 6.146, 10.839], [2.568, 8.235, 5.689], [4.998, 3.133, 11.789], [8.727, 3.839, 7.318], [9.38, 7.795, 14.325], [7.114, 1.197, 9.84], [7.56, 3.459, 6.228], [9.87, 6.326, 13.968], [10.188, 4.301, 6.68], [-0.186, 0.518, 13.711], [1.618, 2.688, 5.839], [0.97, 7.788, 9.042], [1.825, 6.419, 8.892], [8.184, 0.59, 10.903], [4.386, 8.223, 7.766], [8.508, 2.326, 14.762], [6.209, 0.022, 7.685], [9.616, 0.688, 10.07], [0.701, 8.116, 7.507], [10.209, 9.089, 5.489], [0.189, 4.885, 10.162], [3.138, 5.512, 11.916], [6.171, 10.5, 6.055], [0.667, 1.459, 7.945], [8.283, 5.986, 10.638], [4.765, 5.675, 12.09], [4.214, 7.521, 10.223], [5.818, 1.536, 5.594], [7.659, 10.104, 5.479], [1.819, 3.884, 8.195], [4.148, 8.184, 6.143], [5.887, 1.155, 8.795], [1.2, 8.951, 6.203], [4.926, 4.071, 6.04], [9.696, 1.158, 8.535], [5.078, 9.391, 5.554], [10.241, 6.237, 12.377], [5.888, 4.47, 11.725], [1.77, 10.483, 6.215], [5.759, 2.565, 8.004], [6.13, 8.066, 18.62], [3.638, 2.85, 21.858], [-0.363, 9.854, 20.27], [5.139, 4.26, 14.42], [0.731, 5.969, 14.867], [5.005, 9.834, 18.063], [6.304, 8.1, 20.756], [3.353, 8.483, 18.23], [3.64, 6.349, 21.857], [2.494, 1.101, 22.28], [2.734, 1.602, 14.275], [4.936, 8.099, 22.228], [0.731, 8.086, 18.699], [-0.36, 6.352, 20.27], [4.888, 9.853, 20.272], [9.301, 4.638, 17.402], [-0.315, 4.6, 22.225], [7.414, 2.85, 20.467], [7.416, 6.351, 20.465], [3.844, 2.983, 13.431], [6.948, 5.797, 15.718], [6.474, 4.661, 18.559], [3.183, 6.905, 14.815], [1.664, 9.66, 17.797], [2.007, 6.135, 17.127], [0.992, 1.08, 18.611], [7.744, 4.601, 22.278], [-0.087, 6.223, 18.144], [4.885, 2.852, 20.271], [2.496, 8.101, 22.279], [3.042, 1.639, 11.755], [9.057, 5.002, 14.39], [-0.366, 2.849, 20.267], [8.889, 2.849, 21.854], [2.493, 4.601, 22.283], [7.858, 10.526, 14.33], [4.935, 4.6, 22.227], [8.892, 9.85, 21.858], [6.034, 10.132, 16.437], [8.889, 6.349, 21.855], [-0.312, 1.102, 22.227], [6.979, 6.424, 17.638], [1.052, 4.601, 20.754], [2.166, 9.852, 20.468], [2.324, 1.628, 16.16], [4.888, 6.35, 20.27], [3.781, 2.924, 16.572], [8.734, 7.266, 17.879], [0.917, 4.534, 18.757], [7.746, 1.102, 22.282], [3.64, 9.851, 21.857], [6.302, 1.101, 20.756], [5.857, 7.819, 13.827], [3.726, 6.469, 18.413], [5.094, 6.358, 14.798], [5.887, 1.173, 18.591], [2.163, 2.852, 20.469], [2.167, 6.35, 20.468], [5.119, 3.068, 17.986], [4.936, 1.102, 22.229], [1.052, 1.1, 20.753], [7.304, 4.064, 14.709], [3.782, 4.532, 18.543], [7.414, 9.851, 20.474], [1.054, 8.101, 20.754], [3.342, 10.838, 17.434], [7.745, 8.098, 22.282], [-0.313, 8.102, 22.226], [6.302, 4.601, 20.754], [1.025, 10.623, 16.155], [7.574, 0.898, 16.388], [-0.15, 2.777, 18.146], [1.539, 0.941, 12.922], [1.131, 8.264, 16.077], [8.383, 1.627, 12.165], [6.57, 2.909, 16.428], [-0.165, 4.24, 15.55], [8.652, 1.928, 17.796], [2.345, 4.214, 17.369], [3.703, 2.829, 10.36], [6.6, 9.476, 13.098], [7.819, 3.574, 17.732], [8.927, 9.985, 16.748], [10.051, 9.48, 15.215], [9.054, 9.159, 18.484], [0.965, 3.042, 16.474]]}, "run_times": ["melt and quench of 2 cells with the learned potential PET-MAD, 64 runs (158 atoms): 2,094 to 6,253 s each on 4 vCPUs (AMD EPYC, Intel Xeon).", "r²SCAN relaxation, 127 runs (158 atoms): 86 to 1,004 s each on 16 vCPUs (AMD EPYC, Intel Xeon).", "HSE06 single point, 4 runs (158 atoms): 359 to 595 s each on 16 vCPUs (AMD EPYC, Intel Xeon)."]}